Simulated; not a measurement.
{"formula": "IrPdZnIn", "space_group": "Pmmm", "property": "Bader charges", "method": {"name": "r²SCAN, with Bader's analysis of the density", "program": "our DFT code", "known_error": "In our tests on over 100 crystals, our DFT code's and VASP's mean charges of an element differed by 0.01 e in the median, and by about 0.3 e at most, in perchlorates, where our DFT code's match a calculation with all the electrons."}, "notes": ["A Bader charge is not an oxidation state: in a salt it's usually smaller, and in an alloy it also counts how the atoms share the space.", "Our own script averages the atoms' charges, and gives any maximum of the density on a bond between two like atoms of a non-metal or metalloid to those atoms.", "Electrons between the atoms, as in an electride, count as an atom's unless the density has a maximum there.", "The values leave out spin–orbit coupling."], "caution": "The crystal's structure or ground state is in some doubt; see the notes after the results.", "structure": {"cell": {"a": 3.478, "b": 4.2, "c": 4.226}, "sites": [["Ir", "1a", 0, 0, 0], ["Pd", "1g", 0, 0.5, 0.5], ["Zn", "1f", 0.5, 0.5, 0], ["In", "1d", 0.5, 0, 0.5]], "relaxed_in": "r²SCAN", "starting_structure": "a calculated one from the Alexandria database"}, "values": {"mean_charges_e": {"Ir": -0.86, "Pd": -0.47, "Zn": 0.52, "In": 0.81}, "mean_basin_volumes_Å3": {"Ir": 19.7, "Pd": 16.8, "Zn": 11.3, "In": 13.9}}, "ground_state": {"method": "r²SCAN", "program": "our DFT code", "energy_above_hull_meV_per_atom": 66, "magnetic_order": "none"}, "notes_on_the_results": {"notes": ["The remaining notes are on the crystal's structure and ground state.", "Started from a learned potential's guess instead, DFT relaxes the crystal into another form, with space group Pmmm and 15.46 Å³ per atom, which is 11 meV per atom lower, and which the energy above the hull doesn't count."]}, "run_times": {"this_property": ["Our DFT code, r²SCAN single point with Bader charges (4 atoms, 3,388 k-points): 72 s on 4 vCPUs (Intel Xeon)."]}}